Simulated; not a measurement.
{"formula": "Zn3P2", "space_group": "P4_2/nmc", "property": "sound speeds, the Debye temperature, and rough estimates of the thermal conductivity", "method": {"name": "Christoffel's equation for sound, starting from the crystal as relaxed in optB86b-vdW", "program": "VASP 6.6.1", "in_general": "The elastic constants, from strained cells in the ground state's own method, give the speeds and the Debye temperature. Cahill's model gives the conductivity of a glass, and Slack's formula a rough one for the crystal, with no scattering calculated and the anharmonicity guessed from Poisson's ratio. In our test on 51 measured crystals, with r²SCAN's elastic constants, Slack's was typically off by a factor of 2.6, either way. The ground state's own program gives the stresses. Our own scripts fit the elastic constants to them, and apply the published formulas."}, "caution": "Some of these results are doubtful; see the notes after them.", "values": {"longitudinal_sound_speed_of_a_polycrystal_in_km/s": null, "shear_sound_speed_of_a_polycrystal_in_km/s": null, "Debye_mean_of_the_sound_speeds_in_km/s": null, "highest_sound_speed_in_any_direction_in_km/s": null, "lowest_sound_speed_in_any_direction_in_km/s": null, "acoustic_impedance_of_a_polycrystal_in_MRayl": null, "Debye_temperature_from_the_elastic_constants_in_K": null, "least_lattice_thermal_conductivity_at_300_K_by_Cahill's_model_in_W/(m_K)": null, "lattice_thermal_conductivity_at_300_K_by_Slack's_formula_in_W/(m_K)": null}, "structure": {"origin_choice": 2, "cell": {"a": 8.066, "c": 11.344}, "sites": [["Zn", "8g", 0.25, 0.0338, 0.1361], ["Zn", "8g", 0.25, 0.5031, 0.3983], ["Zn", "8g", 0.25, 0.5332, 0.8567], ["P", "4c", 0.75, 0.25, 0.0037], ["P", "4d", 0.25, 0.25, 0.4963], ["P", "8f", 0.0036, 0.9964, 0.25]], "relaxed_in": "optB86b-vdW", "starting_structure": "a measured one from the Crystallography Open Database"}, "notes_on_the_results": {"notes": ["Sound, from the elastic constants by VASP's optB86b-vdW: there are no speeds to give.", "Stiffness: a strain of about 1% moves atoms by up to 0.17 Å, too far for the stresses to be taken as linear in it, so there are no reliable elastic constants. The crystal is very soft along that motion, or unstable. Atoms of the site P1 move furthest, one of them roughly along a, under the strain ε₂ = −1%, ε₅ = +1.5% (x along a and y in the plane of a and b).", "A linear fit to the stresses all the same gives, in GPa, C₁₁ = 125, C₁₂ = 28.9, C₁₃ = 47.7, C₃₃ = 97.3, C₄₄ = 28.6, C₆₆ = 25.8 (atoms relaxed under strains of about 1%, x along a and y in the plane of a and b). Hill's mean of those gives a bulk modulus of 66.1 GPa and a shear modulus of 30.6 GPa. These numbers may be far off, and don't count as results."]}, "run_times": {"this_calculation": ["The learned potential PET-OMat, finite-difference Hessian to precondition DFT's relaxation, 4 runs (40 atoms): 12 to 15 s each on 4 vCPUs (Intel Xeon), summing to 54 s.", "VASP, optB86b-vdW relaxation in a fixed cell for the elastic constants, 4 runs (40 atoms, 245 k-points): from 45 min (3 steps) to 2.8 h (7 steps) on 32 vCPUs, summing to 6.4 h.", "Together these used 204 vCPU-hours."]}}